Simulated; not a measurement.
{"step": "Mo(NH3)Cl* → Mo(HCl)(NH2)*", "face": "β-Mo₂N(001)", "about": "Part of a network of reactions for the thermal atomic layer deposition of Mo2N on itself. In rev-vdW-DF2 it had the lowest surface energy of 12 endings with the film's own formula, of 8 low-index faces that aren't polar, each in its smallest cell. In rev-vdW-DF2's tests of this slab with Cl, CO and an adatom, a finer k-mesh than the energies' moved an energy of adsorption by up to 0.03 eV (1.3%), a wider cell (where the site was the same) by 0.01 eV (0.4%), and more held layers by 0.01 eV (0.6%), where the percentages are of those energies' mean size. In rev-vdW-DF2 3.5% of the bulk crystal's phonon modes are imaginary, down to 125i cm⁻¹, so it may distort, though this slab didn't. By that functional's static energies this ending would take up more N wherever the film is stable, so a lone fragment here binds to a face that would probably be partly covered. Vibrations are taken on a rigid slab, so by the reduced mass the stretch of a bond to one of its N, other than H's, can be a quarter or more too low. The film is taken to be this form of the crystal, though it may grow in another, or be amorphous.", "method": "Plane-wave PAW DFT in our DFT code. rev-vdW-DF2 made the structures and vibrations, from starts that learned potentials proposed, and r²SCAN+rVV10, optB88-vdW and RPBE are single points on those structures. optB88-vdW is close kin to rev-vdW-DF2, so their agreement shows little, and RPBE has no dispersion, so it binds large fragments too weakly. A star marks what is adsorbed. Each fragment is alone in its cell on a clean face, where a film that grows is crowded and rough. Energies are electronic, with no zero-point energy unless they say so. The slab is Mo72N36, with its lowest 72 atoms held, in a cell of 1.08 nm² by 27.5 Å, with a dipole correction. Its k-mesh is 2×2 shifted for structures and 3×3 shifted for energies, which are extrapolated from a Gaussian smearing of 0.2 eV. Each energy had a search for lower electronic states. rev-vdW-DF2's also tested for a magnet, and the other methods have spin only where it found one. Wavenumbers are with the slab held still, so by the reduced mass the stretch of a bond to one of its atoms is too low, by up to about half where that atom is much the lighter. Reactants and products are each at their lowest found, and apart, from runs that aren't among those timed here. Atoms count as bonded within 1.22 times the sum of their covalent radii plus 0.1 Å, and hollows of different stacking aren't told apart.", "search": "The learned potential PET-MAD began 36 scans and 80 guesses with the bonds half made, and refined the lowest. Another learned potential climbed from 32 copies of the lowest tops. DFT tried 2 of the lowest paths, and a lower one may exist. Moves between sites and conformers are taken to be faster than the step. One calculator jumped between all these structures, which is the likely cause of any warning on its trajectory's energy.", "known_errors": ["Against 15 barriers of small molecules on Ru, Rh, Ir and NiAl, derived from measurements (three are those of functionals that match molecular beams, one of them RPBE), the mean absolute error was 0.41 eV (46% of the mean size) in rev-vdW-DF2, 0.50 (55%) in r²SCAN+rVV10, 0.35 (39%) in optB88-vdW and 0.16 (18%) in RPBE. On average rev-vdW-DF2 put the 7 from the gas 0.56 eV (77%) too low, the 5 splittings on the surface 0.29 eV (31%) too low and the 3 recombinations 0.28 eV (22%) too high. In rev-vdW-DF2, 29 differences between them of over 0.2 eV (0.87 on average) were 58% off, and 86% had the right sign. So rev-vdW-DF2 missed our pass mark (0.2 eV and 25%, with differences under 50% off and 85% right in sign). RPBE met it. Trends between faces are barely tested. No measured case had a halogen, a precursor or a large ligand, or was on Mo or a silicide.", "In all 26 whole reactions that were checked against tabulated enthalpies (of metal halides, carbonyls and RuO₄), all four methods put the way from the gaseous precursor to the film too far uphill, by a mean 1.6 to 1.9 eV a molecule (47% to 57% of the mean size). Their spread doesn't show this error, and how it's shared among the steps is unknown.", "A random 162 steps were searched again on PET-MAD alone, about three times as hard and from another seed. In rev-vdW-DF2 its top was over 0.1 eV lower (about 14% of a typical barrier) in 24, and that much higher in 11. Only 10 of the lower ones were converged saddles that lead to the products, and those were at most 0.5 eV lower.", "As a test of the program alone, VASP made r²SCAN+rVV10 single points on the same structures for 1099 steps of smaller fragments without spin. Its barriers differed from our DFT code's by a mean 0.004 eV (0.6% of their mean size), and by at most 0.03."], "outcome": "On the lowest proposed path DFT couldn't converge this step's saddle, so the barrier is only an estimate, which may be too high or too low. The top is no stationary point: DFT relaxed it with its reacting coordinates held where PET-MAD's path was highest, and with springs on any other bond within the adsorbate that was about to part. ", "reaction_energy_eV": {"rev-vdW-DF2": 1.58, "r²SCAN+rVV10": 1.73, "optB88-vdW": 1.61, "RPBE": 1.63, "range": "0.15 eV, 9% of their mean size (0.15 eV without RPBE)", "signs": "agree"}, "in_rev-vdW-DF2": {"apart": {"Mo(NH3)Cl*": "Mo to 5 Mo; Cl to 1 Mo", "Mo(HCl)(NH2)*": "Mo to 5 Mo; N to 1 Mo"}, "at_the_top": {"bonds_to_the_slab_Å": {"Mo1–Mo(s)": [2.32, 2.64, 2.71, 2.98, 3.41], "Cl2–Mo(s)": [2.71]}, "own_bonds_Å": {"Mo1–Cl2": 2.85, "Mo1–N3": 1.96, "N3–H4": 1.02, "N3–H5": 1.02, "Mo1–H6": 2.08, "Cl2–H6": 1.33}, "bader_charge_e": -0.06, "bader_charges_e": {"Mo1": 0.56, "Cl2": -0.36, "N3": -1.17, "H4": 0.36, "H5": 0.35, "H6": 0.2}, "work_function_eV": {"clean": 4.15, "with_it": 3.99}, "d_band_centre_of_the_bonded_atoms_when_clean_eV": -0.33, "largest_move_of_a_slab_atom_Å": 0.15, "wavenumbers_cm-1": "536i 94i 56 76 87 118 147 159 203 306 427 462 561 628 1483 2061 3405 3495"}}, "run_times": ["a search for a fragment's poses with the learned potential PET-MAD (114 atoms): 1,231 s on 16 vCPUs (Intel Xeon).", "a search for a step's saddles with the learned potential PET-MAD (114 atoms): 3,224 s on 16 vCPUs (Intel Xeon).", "rev-vdW-DF2 search for a saddle and its ends in our DFT code, with the learned potential PET-MAD choosing the steps (114 atoms): 9,815 s on 16 vCPUs (AMD EPYC).", "rev-vdW-DF2 relaxation of a slab in our DFT code (108 atoms): 56 s on 16 vCPUs (AMD EPYC).", "rev-vdW-DF2 single point on a slab in our DFT code, with a search for lower electronic states, 3 runs (108 to 114 atoms): 31 to 1,487 s each on 16 vCPUs (AMD EPYC, Intel Xeon).", "r²SCAN+rVV10 single point on a slab in our DFT code, with a search for lower electronic states, 2 runs (108 to 114 atoms): 227 to 250 s each on 16 vCPUs (AMD EPYC, Intel Xeon).", "optB88-vdW single point on a slab in our DFT code, with a search for lower electronic states, 2 runs (108 to 114 atoms): 94 to 95 s each on 16 vCPUs (AMD EPYC, Intel Xeon).", "RPBE single point on a slab in our DFT code, with a search for lower electronic states, 2 runs (108 to 114 atoms): 122 to 148 s each on 16 vCPUs (Intel Xeon).", "searches for saddles and their ends with a learned potential, and not DFT (114 atoms): 57 s on one shared H100.", "rev-vdW-DF2 force constants of an adsorbate by finite differences in our DFT code (114 atoms): 683 s on 16 vCPUs (AMD EPYC)."]}